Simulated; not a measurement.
{"formula": "SrMnS2", "space_group": "Cmcm", "property": "Bader charges", "method": {"name": "r²SCAN, with Bader's analysis of the density", "program": "our DFT code", "known_error": "In our tests on over 100 crystals, our DFT code's and VASP's mean charges of an element differed by 0.01 e in the median, and by about 0.3 e at most, in perchlorates, where our DFT code's match a calculation with all the electrons."}, "notes": ["A Bader charge is not an oxidation state: in a salt it's usually smaller, and in an alloy it also counts how the atoms share the space.", "Our own script averages the atoms' charges, and gives any maximum of the density on a bond between two like atoms of a non-metal or metalloid to those atoms.", "The remaining notes are on the crystal's structure and ground state.", "r²SCAN can choose the wrong magnetic order, or give one to a crystal that really has none."], "caution": "The crystal's structure or ground state is in some doubt; see the notes after the results.", "values": {"mean_charges_e": {"Sr": 1.56, "Mn": 1.16, "S": -1.36}, "mean_basin_volumes_Å3": {"Sr": 19.0, "Mn": 13.2, "S": 30.5}}, "structure": {"cell": {"a": 3.976, "b": 13.455, "c": 6.965}, "sites": [["Sr", "4c", 0, 0.3839, 0.25], ["Mn", "4c", 0, 0.1199, 0.25], ["S", "4a", 0, 0, 0], ["S", "4c", 0, 0.7155, 0.25]], "relaxed_in": "r²SCAN", "starting_structure": "a calculated one from the Alexandria database"}, "ground_state": {"method": "r²SCAN", "program": "our DFT code", "energy_above_hull_meV_per_atom": 32, "magnetic_order": "antiferromagnetic"}, "notes_on_the_results": {"notes": ["The remaining notes are on the crystal's structure and ground state.", "Without a U, the gap in r²SCAN of a compound with moments on an open d shell can be several times too narrow."]}, "run_times": {"this_property": ["Our DFT code, r²SCAN single point with Bader charges (16 atoms, 96 k-points, spin-polarised): 26 s on 16 vCPUs (Intel Xeon)."]}}